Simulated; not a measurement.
{"formula": "BaMg2PtZn", "space_group": "I4mm", "property": "Bader charges", "method": {"name": "r²SCAN, with Bader's analysis of the density", "program": "our DFT code", "known_error": "In our tests on over 100 crystals, our DFT code's and VASP's mean charges of an element differed by 0.01 e in the median, and by about 0.3 e at most, in perchlorates, where our DFT code's match a calculation with all the electrons."}, "notes": ["A Bader charge is not an oxidation state: in a salt it's usually smaller, and in an alloy it also counts how the atoms share the space.", "Our own script averages the atoms' charges, and gives any maximum of the density on a bond between two like atoms of a non-metal or metalloid to those atoms.", "Electrons between the atoms, as in an electride, count as an atom's unless the density has a maximum there.", "The values leave out spin–orbit coupling."], "values": {"mean_charges_e": {"Ba": 1.2, "Mg": 1.33, "Pt": -2.53, "Zn": -1.34}, "mean_basin_volumes_Å3": {"Ba": 27.4, "Mg": 9.3, "Pt": 41.7, "Zn": 33.6}}, "structure": {"cell": {"a": 4.482, "c": 12.08}, "sites": [["Ba", "2a", 0, 0, 0], ["Mg", "4b", 0, 0.5, 0.239], ["Pt", "2a", 0, 0, 0.6106], ["Zn", "2a", 0, 0, 0.3935]], "relaxed_in": "r²SCAN", "starting_structure": "a calculated one from the Open Quantum Materials Database"}, "ground_state": {"method": "r²SCAN", "program": "our DFT code", "energy_above_hull_meV_per_atom": 53, "magnetic_order": "none"}, "run_times": {"this_property": ["Our DFT code, r²SCAN single point with Bader charges (5 atoms, 800 k-points): 18 s on 4 vCPUs (AMD EPYC)."]}}